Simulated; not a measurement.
{"formula": "Ge", "space_group": "P6_3/mmc", "property": "surface energy and work function", "of": {"face": "(1 0 -1 1)", "termination": "Ge, with Ge at 0.51 Å and Ge at 1.92 Å beneath it as cut"}, "method": {"name": "r²SCAN on a slab", "program": "dft", "known_error": "In our r²SCAN tests, work functions were 0.2 eV too low on average and up to 0.7 (37 faces of 16 crystals), and five elements' mean surface energies within 21% of measurement; compounds' are untested."}, "notes": ["The surface stress is rough: in our test on one face of a metal, it went from 0.8 to 1.9 N/m with the mesh and the thickness.", "The cut breaks 16.8 Ge–Ge (2.45 to 2.47 Å) bonds per nm², for the two new faces together.", "The slab is bare and stoichiometric. A learned potential (PET-OMat) chose its cut and starting positions, from which r²SCAN relaxed it. A reconstruction may have been missed, and no other thickness was tried."], "caution": "Some of these results are doubtful; see the notes after them.", "structure": {"cell": {"a": 3.996, "c": 6.603}, "sites": [["Ge", "4f", "1/3", "2/3", 0.063]], "relaxed_in": "r²SCAN", "starting_structure": "a calculated one from the Materials Project", "slab": {"atoms": 20, "thickness_A": 15.3, "surface_cell": {"a": 4.0, "b": 7.72, "gamma": 75.0}}}, "values": {"surface_energy_J_per_m2": 1.29, "work_function_eV": 4.68, "tensile_surface_stress_averaged_over_directions_N_per_m": 1.6, "outer_atoms_move_out_from_slab_middle_A": {"Ge": -0.36}}, "measured": ["Measured on Ge (Fd-3m): surface energy 1.06 J/m² ({111} implied).", "Measured on Ge (Fd-3m): work function 5.02 eV (photoemission).", "Measured on Ge (Fd-3m): work function 4.5 eV (contact potential).", "Measured on Ge (Fd-3m): work function 4.58 eV."], "ground_state": {"method": "r²SCAN", "program": "dft", "energy_above_hull_meV_per_atom": 16, "magnetic_order": "none"}, "notes_on_the_results": {"notes": ["Relaxing forms new Ge–Ge bonds of 2.63 Å in place of severed ones.", "It moves Ge atoms by up to 1.5 Å, so the values are of a face that has rearranged, and may no longer end as it was cut.", "Another cut of this face gives 1.22 J/m², as the mean of its two sides.", "Another cut of this face gives 1.25 J/m², as the mean of its two sides.", "The remaining notes are on the crystal's structure and ground state.", "Another structure of this formula, a measured one (COD 9011999) in space group Fd-3m, lies 15 meV per atom below the crystal.", "In r²SCAN, a gap as narrow as this crystal's is often half the real one, or less."]}, "run_times": {"this_property": ["The learned potential PET-OMat, first guess at the structure, which DFT may not use (4 atoms): 10 s on 4 vCPUs (AMD EPYC).", "The learned potential PET-OMat, screening and relaxations of candidate slabs, 3 runs (at most 112 atoms): from 28 s (1 face) to 4.0 min (12 faces) on 16 vCPUs (AMD EPYC), summing to 5.2 min.", "r²SCAN relaxation in a fixed cell, 4 runs (cell with vacuum): from 26 s (20 atoms, 60 k-points, 7 steps) to 3.3 min (40 atoms, 25 k-points, 12 steps) on 16 vCPUs (AMD EPYC), summing to 5.2 min.", "r²SCAN relaxation in a fixed cell (8 atoms, 100 k-points, cell with vacuum, 4 steps): 12 s on 4 vCPUs (AMD EPYC).", "r²SCAN single point, 5 runs: from 20 s (8 atoms, 1,078 k-points) to 2.1 min (40 atoms, 49 k-points, cell with vacuum) on 16 vCPUs (AMD EPYC), summing to 4.2 min.", "r²SCAN single point, 4 runs: from 9 s (4 atoms, 1,960 k-points) to 42 s (4 atoms, 2,156 k-points) on 4 vCPUs (AMD EPYC), summing to 94 s.", "Together these used 4.0 vCPU-hours.", "These runs were for 5 cuts of its faces together."]}}